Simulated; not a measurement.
{"formula": "PdV2Se4S2", "space_group": "C2/m", "property": "relaxed structure and formation energy", "method": {"name": "r²SCAN+rVV10", "program": "dft", "known_error": "On layered crystals in our tests, it missed measured formation enthalpies by 0.08 eV per atom and volumes by 1.9% on average. Its competing phases and elements may have used any of our builds. Put on one zero, their energies agreed within 0.13 meV per atom in nine of ten, but about one magnetic run in fifty ended in another state."}, "notes": ["A learned potential took the relaxation's first steps, and DFT finished it. No distortion of lower symmetry was looked for, except any that an order of spins or orbitals brings, so the crystal may be unstable against one.", "The hull is built from a list of measured and predicted phases of these elements, in the same method. Most of those were relaxed by a learned potential and then loosely by DFT, which in a few left the potential's cell as it was.", "In our tests the cohesive energies of 22 transition metals missed by 0.4 eV per atom on average, and a compound carries its elements' errors in proportion.", "The states at the Fermi level are averaged over about 0.1 eV.", "A label such as Se1 counts that element's sites, in the structure's order.", "Our list of phases has no other structure of this formula, so none was compared."], "structure": {"cell": {"a": 12.196, "b": 3.164, "c": 9.87, "beta": 114.27}, "sites": [["Pd", "2a", 0, 0, 0], ["V", "4i", 0.3267, 0, 0.7132], ["Se", "4i", 0.0047, 0, 0.2504], ["Se", "4i", 0.3344, 0, 0.4519], ["S", "4i", 0.2077, 0, 0.1316]], "relaxed_in": "r²SCAN+rVV10", "before_relaxation": {"source": "a calculated one from the Open Quantum Materials Database", "space_group": "C2/m", "cell": {"a": 13.048, "b": 3.168, "c": 10.393, "beta": 118.7}, "sites": [["Pd", "2a", 0, 0, 0], ["V", "4i", 0.328, 0, 0.7119], ["Se", "4i", 0.0089, 0, 0.2437], ["Se", "4i", 0.3312, 0, 0.4601], ["S", "4i", 0.2043, 0, 0.143]]}}, "values": {"formation_energy_eV_per_atom": -0.679, "energy_above_hull_meV_per_atom": 87, "cohesive_energy_eV_per_atom": 4.15, "band_gap_eV": 0.0, "states_at_fermi_level_per_eV_per_atom": 0.24, "unenhanced_sommerfeld_coefficient_mJ_per_K2_per_mol_of_atoms": 0.56, "density_g_per_cm3": 5.63, "volume_Å3_per_atom": 19.29, "magnetic_order": "none", "dimensions_of_bonding": 2, "is_polar": false, "nearest_neighbours_Å": {"Pd–S": 2.32, "V–S": 2.36, "Pd–Se": 2.45, "V–Se": 2.5}, "neighbours": {"Pd": "2 S at 2.32 Å, 2 Se at 2.45 Å, 2 Pd at 3.16 Å and 4 V at 3.17 Å [PdS₂Se₂ square, angles 82 to 98°]", "V": "2 S at 2.36 Å, 5 Se (2 at 2.50, 2 at 2.53 and 1 at 2.62 Å), 2 V at 3.16 Å and 2 Pd at 3.17 Å", "Se1": "1 Pd at 2.45 Å and 2 V at 2.50 Å", "Se2": "3 V (2 at 2.53 and 1 at 2.62 Å) and 1 S at 2.89 Å", "S": "1 Pd at 2.32 Å, 2 V at 2.36 Å and 1 Se at 2.89 Å"}, "lowest_mixture_of_other_formulas": [{"formula": "V3S4", "space_group": "C2/m", "share_of_atoms": 0.389, "formation_energy_eV_per_atom": -1.323, "structure_is_from": "the Materials Project"}, {"formula": "PdSe2", "space_group": "P-3m1", "share_of_atoms": 0.333, "formation_energy_eV_per_atom": -0.323, "structure_is_by_analogy": true}, {"formula": "V2Se9", "space_group": "C2/c", "share_of_atoms": 0.253, "formation_energy_eV_per_atom": -0.471, "structure_is_from": "the Materials Project"}, {"formula": "V5Se8", "space_group": "C2/m", "share_of_atoms": 0.025, "formation_energy_eV_per_atom": -0.987, "structure_is_from": "the Materials Project"}], "energy_above_that_mixture_meV_per_atom": 87}, "notes_on_the_results": {"notes": ["Through its 2 Se and 2 S, Pd shares edges with 4 V. Through its 5 Se and 2 S, V shares faces with 2 V, and edges with 2 Pd and 2 V.", "The strongest bonds, judged by their lengths, form layers, and the shortest contact between those is S–S at 3.54 Å.", "The formation energy is relative to fcc Pd (ferromagnetic in r²SCAN+rVV10, unlike the real metal; the moments lower that metal by about 10 meV per Pd atom), bcc V, trigonal Se and orthorhombic S₈.", "The PdSe₂ in the mixture lies 9 meV per atom below a measured form, which is in space group Pbca (COD 1539273).", "No lower state came from starting with parallel or opposed spins.", "It has no gap, as the valence and conduction bands overlap, by at least 0.42 eV."]}, "run_times": {"relaxation_and_ground_state": ["The learned potential PET-OMat, first guess at the structure, which DFT may not use (9 atoms): 9 s on 4 vCPUs (AMD EPYC).", "r²SCAN+rVV10 single point, 4 runs (9 atoms): from 13 s (225 k-points, light settings) to 25 s (54 k-points, spin-polarised) on 4 vCPUs (AMD EPYC), summing to 67 s.", "r²SCAN+rVV10 single point, 9 runs (light settings): from 7 s (9 atoms, 270 k-points) to 44 s (18 atoms, 135 k-points, spin-polarised) on 16 vCPUs, summing to 2.7 min.", "r²SCAN+rVV10 relaxation, 4 runs (9 atoms): from 8 s (225 k-points, 2 steps) to 32 s (225 k-points, spin-polarised, 9 steps) on 16 vCPUs (AMD EPYC), summing to 85 s.", "r²SCAN+rVV10 single point with band energies, 4 runs (9 atoms, 300 k-points): from 9 s (bands at 15 k-points) to 32 s (bands at 1,216 k-points) on 16 vCPUs (AMD EPYC), summing to 68 s.", "Together these used 89 vCPU-minutes."]}}